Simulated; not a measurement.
{"material": "amorphous Si₀.₇La₀.₃O₁.₈₅ on monolayer WS₂", "family": "amorphous insulators on monolayer channels", "design": {"channel": "WS2", "host": "Si", "guest": "La", "share": 0.3, "nitrogen": 0}, "what": "one periodic stack of amorphous Si₀.₇La₀.₃O₁.₈₅ and monolayer WS₂, with two interfaces", "formula": "La12W12H8O78S24Si28", "method": "A stack is periodic, with one perfect trigonal prismatic sheet of 12 formula units between the two faces of a film of the insulator. The film was melted and quenched alone by the learned potential PET-MAD, with every mass set to 25 u, and four hydrogens on each face, which extra anions balance (two H₂O in an oxide). Restraints kept it within 21 Å, the anions apart, and each hydrogen on an anion near its face. That potential, with D3's dispersion, laid the sheet on the film and set the stack's height. Then r²SCAN+rVV10 relaxed its atoms for up to about eight steps at Γ, and r²SCAN at one other k-point lined up the sheet and the film's middle by the potentials at their atoms. The insulator's edges are medians over 6 cells of the glass alone, which PET-MAD quenched and r²SCAN relaxed. They are from PBE0 with 1/ε∞ of exact exchange, in one snapshot of PET-MAD's zero-point and 300 K vibrations. The sheet is cut from the 2H crystal, as r²SCAN+rVV10 relaxes that. Its edges are the free sheet's in HSE06, each moved as spin–orbit coupling moves r²SCAN's. The code is our DFT code, but for the crystal, the spin–orbit shifts and the glass's ε∞, which are VASP's.", "check_against_measurements": {"summary": "This method failed its check, against 20 barriers for holes by photoemission on MoS₂ and WS₂ of one or more layers. A change of insulator was 1.31 eV off (root mean square), where 0.5 was allowed and predicting no change gives 1.28. The values were 1.0 eV off, and the worst, one each of TiO₂ and ZnO, 2.5 eV. Three changes of channel on silica were 0.95 eV off, against 0.57. Six conduction edges by internal photoemission were from 0.4 eV too low to 1.4 eV too high. These figures are from before hydrogen was tethered to the anions in the melt. The channel's gap, which the barrier for electrons subtracts, is unchecked, as are the density, the permittivity and the bonds.", "properties": {}}, "caveats": ["The barriers rest on the dipoles of the film's faces, which the potential and the assumed amount of hydrogen set, and the standard errors leave that out. The potential feels no long-range field, and nothing keeps a film unpolarised. So a stack's barriers are for the film's middle, between faces whose own can differ by 2 eV. An insulator that is grown on a sheet may meet it quite differently, and its screening of the sheet's gap isn't included.", "A stack has a gap if r²SCAN gives it over 0.3 eV at its one k-point. The others are averaged in, and the mean is unsound if they are the majority.", "By our own rule, a cell is partly crystallised if its cations' strongest Bragg peak is over half a perfect crystal's. Glassy ones have 0.15 to 0.4 of it, and some lie between.", "The hybrid's gaps of these glasses can miss those of real films by about 2 eV either way. Silica's is 9.9 eV against a measured 8.9 (Afanas'ev and Stesmans, 2000).", "The quick quench leaves defects in some films, such as molecules of water, or silicon with under four anions."], "against_photoemission": "This very pair wasn't compared. In the check's SiO₂ on monolayer WS₂, the barrier for holes is 0.97 eV above one group's measured value. In the check's SiO₂ on multilayer WS₂, the insulator's conduction edge over the channel's valence edge is 0.59 eV above one group's measured value, and the barrier for holes is 0.85 eV above one group's measured value. This design may miss by another amount.", "this_stack": {"electron_barrier_ev": 2.731, "hole_barrier_ev": 3.081, "r2scan_gap_at_one_k_point_ev": 2.494}, "mean_of_all_stacks": {"electron_barrier_ev": 2.603, "hole_barrier_ev": 3.208, "percent_with_a_gap": 100.0}, "partly_crystallised": false, "strongest_bragg_peak_of_the_cations": 0.232, "closest_pair_across_without_hydrogen": {"atoms": "S–O", "angstrom": 3.06}, "hydrogens_on_no_anion": 0, "oxygens_with_two_or_more_hydrogens": 0, "silicons_with_under_four_anions": 0, "quench_ps": 13.8, "structure_from_learned_potential": {"lattice_angstrom": [[10.97, 0.0, 0.0], [-5.485, 9.5, 0.0], [0.0, 0.0, 27.495]], "sites_fractional": [["W", 0.1679, 0.6616, 0.0625], ["S", 0.8335, 0.328, 0.0052], ["S", 0.8347, 0.328, 0.1189], ["W", 0.3347, 0.9944, 0.0624], ["S", 0.0011, 0.6603, 0.0056], ["S", 0.0006, 0.6609, 0.1191], ["W", 0.1687, 0.1614, 0.0615], ["S", 0.8346, 0.8275, 0.005], ["S", 0.8343, 0.8288, 0.1188], ["W", 0.335, 0.4947, 0.0623], ["S", 0.0007, 0.1613, 0.0051], ["S", 0.001, 0.1614, 0.1166], ["W", 0.5011, 0.828, 0.0622], ["S", 0.1686, 0.4952, 0.006], ["S", 0.1672, 0.4942, 0.1189], ["W", 0.5008, 0.3281, 0.0623], ["S", 0.1677, 0.9931, 0.0057], ["S", 0.1672, 0.9952, 0.1188], ["W", 0.6677, 0.6617, 0.062], ["S", 0.3349, 0.3284, 0.0052], ["S", 0.3337, 0.3272, 0.1189], ["W", 0.8332, 0.9933, 0.0615], ["S", 0.501, 0.6615, 0.0053], ["S", 0.5015, 0.6618, 0.119], ["W", 0.6679, 0.1616, 0.0622], ["S", 0.3342, 0.8276, 0.0056], ["S", 0.3346, 0.8281, 0.1193], ["W", 0.8344, 0.4942, 0.0623], ["S", 0.5009, 0.1615, 0.0056], ["S", 0.5015, 0.1621, 0.1191], ["W", 0.0003, 0.827, 0.0622], ["S", 0.6678, 0.4943, 0.0054], ["S", 0.6676, 0.4952, 0.1189], ["W", 0.0002, 0.3286, 0.0617], ["S", 0.6672, 0.995, 0.0051], ["S", 0.6688, 0.9955, 0.1188], ["Si", 0.8156, 0.3505, 0.8359], ["Si", 0.9558, 0.1859, 0.6957], ["Si", 0.4185, 0.3537, 0.6586], ["O", 0.532, 0.4406, 0.2917], ["Si", 0.5542, 0.7443, 0.4995], ["O", 0.912, 0.8807, 0.7368], ["O", 0.9838, 0.157, 0.6414], ["Si", 0.3716, 0.0218, 0.3874], ["La", 0.7076, 0.7151, 0.5999], ["O", 0.7465, 0.321, 0.7281], ["O", 0.9204, 0.3397, 0.5978], ["O", 0.2394, 0.8351, 0.2602], ["O", 0.6956, 0.3994, 0.8276], ["O", 0.0582, 0.7266, 0.5007], ["O", 0.5673, 0.6428, 0.458], ["O", 0.2955, 0.851, 0.7911], ["O", 0.0869, 0.1019, 0.4613], ["La", 0.8747, 0.0926, 0.4056], ["Si", 0.8597, 0.0983, 0.2577], ["O", 0.4966, 0.8357, 0.4711], ["Si", 0.6798, 0.2129, 0.3647], ["O", 0.5164, 0.2935, 0.6861], ["O", 0.1464, 0.9122, 0.5683], ["O", 0.5122, 0.5035, 0.6304], ["O", 0.0407, 0.731, 0.3297], ["Si", 0.1625, 0.1118, 0.8526], ["O", 0.6721, 0.762, 0.6816], ["O", 0.0922, 0.3232, 0.3826], ["O", 0.2914, 0.7738, 0.5492], ["O", 0.8138, 0.3261, 0.396], ["O", 0.1798, 0.0045, 0.7533], ["Si", 0.4045, 0.7647, 0.4217], ["O", 0.5345, 0.6871, 0.2847], ["La", 0.0982, 0.0161, 0.6361], ["La", 0.8378, 0.1154, 0.5673], ["O", 0.5486, 0.0952, 0.2577], ["Si", 0.0769, 0.0826, 0.3137], ["O", 0.2729, 0.0344, 0.4285], ["O", 0.4903, 0.7792, 0.8383], ["O", 0.044, 0.632, 0.5888], ["O", 0.6463, 0.1611, 0.6511], ["Si", 0.2357, 0.3414, 0.3601], ["O", 0.3587, 0.4955, 0.3457], ["O", 0.0545, 0.1471, 0.7295], ["La", 0.5242, 0.889, 0.2937], ["O", 0.7021, 0.8448, 0.5249], ["O", 0.2988, 0.2234, 0.6293], ["O", 0.5191, 0.9137, 0.7045], ["O", 0.1214, 0.1213, 0.9082], ["O", 0.6982, 0.3109, 0.3162], ["Si", 0.1576, 0.872, 0.3037], ["O", 0.7865, 0.0815, 0.7078], ["La", 0.5763, 0.9932, 0.7874], ["O", 0.5233, 0.1649, 0.3873], ["La", 0.4638, 0.3565, 0.7812], ["Si", 0.5266, 0.6712, 0.8101], ["Si", 0.6386, 0.7202, 0.4067], ["Si", 0.2864, 0.9928, 0.7942], ["O", 0.9477, 0.4415, 0.7946], ["O", 0.5265, 0.7657, 0.3846], ["Si", 0.188, 0.1173, 0.4179], ["O", 0.6839, 0.0711, 0.3537], ["O", 0.2993, 0.2762, 0.4003], ["O", 0.1666, 0.5486, 0.8932], ["O", 0.794, 0.8474, 0.4171], ["O", 0.8985, 0.4591, 0.5182], ["Si", 0.5104, 0.5625, 0.3184], ["O", 0.6661, 0.9489, 0.6198], ["O", 0.7139, 0.3682, 0.2232], ["La", 0.9538, 0.8951, 0.5033], ["O", 0.6619, 0.775, 0.7742], ["O", 0.3844, 0.5898, 0.7745], ["O", 0.3668, 0.4, 0.7076], ["Si", 0.2974, 0.6317, 0.5641], ["Si", 0.1428, 0.7711, 0.5543], ["O", 0.0753, 0.0419, 0.372], ["Si", 0.6477, 0.0154, 0.6693], ["O", 0.9049, 0.2018, 0.4788], ["O", 0.835, 0.2336, 0.258], ["La", 0.4203, 0.6341, 0.6874], ["O", 0.8844, 0.4108, 0.8883], ["O", 0.7552, 0.609, 0.7273], ["O", 0.1473, 0.5003, 0.54], ["O", 0.2225, 0.0009, 0.8473], ["O", 0.2963, 0.6114, 0.6209], ["Si", 0.9981, 0.4764, 0.5672], ["O", 0.4385, 0.6423, 0.5397], ["O", 0.801, 0.6455, 0.5271], ["Si", 0.8562, 0.6016, 0.6825], ["Si", 0.9165, 0.4185, 0.736], ["O", 0.971, 0.5724, 0.7114], ["O", 0.6359, 0.6122, 0.3637], ["La", 0.8326, 0.5505, 0.358], ["O", 0.2063, 0.2443, 0.3105], ["O", 0.999, 0.3461, 0.7122], ["O", 0.9057, 0.7371, 0.6492], ["O", 0.87, 0.5767, 0.4384], ["O", 0.9969, 0.1328, 0.2253], ["O", 0.0911, 0.9663, 0.2821], ["O", 0.017, 0.0368, 0.8188], ["O", 0.557, 0.5555, 0.8321], ["O", 0.9294, 0.9618, 0.5763], ["O", 0.2916, 0.9913, 0.3357], ["O", 0.7154, 0.9584, 0.249], ["La", 0.0414, 0.4312, 0.4496], ["O", 0.3831, 0.8837, 0.3951], ["Si", 0.8902, 0.5942, 0.4965], ["O", 0.2715, 0.2581, 0.8281], ["Si", 0.69, 0.2421, 0.2603], ["O", 0.4452, 0.1205, 0.7861], ["Si", 0.7509, 0.7571, 0.7299], ["La", 0.2263, 0.6304, 0.8203], ["O", 0.7624, 0.4569, 0.6499], ["O", 0.2636, 0.6212, 0.4302], ["O", 0.7455, 0.1874, 0.8248], ["O", 0.9273, 0.0801, 0.3105], ["Si", 0.0388, 0.0178, 0.7621], ["Si", 0.6653, 0.3032, 0.6758], ["H", 0.6431, 0.3956, 0.2241], ["H", 0.4522, 0.3464, 0.2927], ["H", 0.2857, 0.9116, 0.2372], ["H", 0.9988, 0.1484, 0.1906], ["H", 0.9866, 0.4531, 0.8939], ["H", 0.1275, 0.0585, 0.9314], ["H", 0.1936, 0.5328, 0.9249], ["H", 0.711, 0.4832, 0.8446]]}, "structure_after_r2scan": {"lattice_angstrom": [[10.97, 0.0, 0.0], [-5.485, 9.5, 0.0], [0.0, 0.0, 27.495]], "sites_fractional": [["W", 0.1124, 0.6094, 0.0624], ["S", 0.7782, 0.2757, 0.0044], ["S", 0.7796, 0.2747, 0.1186], ["W", 0.2794, 0.9426, 0.0624], ["S", 0.9458, 0.6088, 0.0051], ["S", 0.945, 0.6084, 0.1195], ["W", 0.1127, 0.1094, 0.0618], ["S", 0.7786, 0.7747, 0.0049], ["S", 0.779, 0.7759, 0.1193], ["W", 0.2793, 0.4425, 0.0627], ["S", 0.9447, 0.1083, 0.0047], ["S", 0.9441, 0.1092, 0.1174], ["W", 0.4456, 0.7758, 0.0623], ["S", 0.1136, 0.4433, 0.0054], ["S", 0.1111, 0.4414, 0.1193], ["W", 0.4457, 0.2758, 0.0626], ["S", 0.1123, 0.9416, 0.0053], ["S", 0.1121, 0.9426, 0.1192], ["W", 0.6124, 0.609, 0.0624], ["S", 0.2805, 0.2771, 0.0055], ["S", 0.2779, 0.2749, 0.1197], ["W", 0.7777, 0.941, 0.0617], ["S", 0.4455, 0.609, 0.0053], ["S", 0.446, 0.6094, 0.1196], ["W", 0.6126, 0.109, 0.0619], ["S", 0.2791, 0.7761, 0.0053], ["S", 0.2791, 0.776, 0.1196], ["W", 0.779, 0.4418, 0.0622], ["S", 0.4456, 0.1095, 0.0052], ["S", 0.4467, 0.1091, 0.1195], ["W", 0.9452, 0.7751, 0.0623], ["S", 0.6122, 0.4421, 0.0053], ["S", 0.6128, 0.4425, 0.1195], ["W", 0.9451, 0.2761, 0.0613], ["S", 0.6116, 0.9418, 0.0048], ["S", 0.6126, 0.9427, 0.1192], ["Si", 0.814, 0.3789, 0.8385], ["Si", 0.9539, 0.2084, 0.6967], ["Si", 0.4173, 0.3782, 0.6629], ["O", 0.6074, 0.4632, 0.3026], ["Si", 0.5616, 0.7545, 0.502], ["O", 0.907, 0.9103, 0.7357], ["O", 0.9848, 0.1748, 0.6435], ["Si", 0.4069, 0.0269, 0.3823], ["La", 0.716, 0.7044, 0.5985], ["O", 0.7484, 0.348, 0.7324], ["O", 0.9131, 0.3519, 0.5931], ["O", 0.2886, 0.8525, 0.2566], ["O", 0.6978, 0.4314, 0.8277], ["O", 0.0767, 0.7514, 0.498], ["O", 0.5822, 0.6516, 0.4628], ["O", 0.2908, 0.8724, 0.7879], ["O", 0.1201, 0.0991, 0.4582], ["La", 0.9147, 0.0997, 0.4026], ["Si", 0.9015, 0.1032, 0.2535], ["O", 0.5085, 0.8437, 0.4696], ["Si", 0.7183, 0.2174, 0.3624], ["O", 0.5194, 0.3281, 0.6935], ["O", 0.153, 0.9257, 0.5703], ["O", 0.5123, 0.5177, 0.63], ["O", 0.0804, 0.7386, 0.3233], ["Si", 0.1537, 0.1214, 0.8545], ["O", 0.6793, 0.7835, 0.6757], ["O", 0.1331, 0.3294, 0.3833], ["O", 0.299, 0.7873, 0.5498], ["O", 0.8499, 0.3321, 0.3943], ["O", 0.1737, 0.0276, 0.7532], ["Si", 0.4283, 0.7704, 0.4184], ["O", 0.586, 0.6938, 0.2881], ["La", 0.0989, 0.0293, 0.6394], ["La", 0.8398, 0.1228, 0.5686], ["O", 0.5884, 0.0981, 0.2547], ["Si", 0.1135, 0.0868, 0.3107], ["O", 0.3082, 0.0307, 0.4252], ["O", 0.4963, 0.8123, 0.8376], ["O", 0.0454, 0.6441, 0.5851], ["O", 0.6363, 0.1898, 0.6557], ["Si", 0.2737, 0.3424, 0.3597], ["O", 0.4014, 0.4962, 0.3468], ["O", 0.0506, 0.1764, 0.7342], ["La", 0.5688, 0.8928, 0.291], ["O", 0.7059, 0.8522, 0.5299], ["O", 0.2974, 0.2402, 0.637], ["O", 0.5181, 0.9385, 0.7054], ["O", 0.1113, 0.1237, 0.9106], ["O", 0.7384, 0.312, 0.3129], ["Si", 0.1978, 0.8821, 0.2985], ["O", 0.7836, 0.1083, 0.7083], ["La", 0.576, 0.0235, 0.7884], ["O", 0.5599, 0.1687, 0.3832], ["La", 0.4563, 0.3795, 0.7846], ["Si", 0.5221, 0.6987, 0.8087], ["Si", 0.6661, 0.7291, 0.4132], ["Si", 0.2805, 0.013, 0.7933], ["O", 0.9501, 0.4625, 0.7977], ["O", 0.5563, 0.7685, 0.3858], ["Si", 0.2208, 0.1114, 0.4152], ["O", 0.7241, 0.0763, 0.3514], ["O", 0.3342, 0.2703, 0.3979], ["O", 0.1661, 0.5779, 0.8972], ["O", 0.8173, 0.8606, 0.4254], ["O", 0.9195, 0.4783, 0.5109], ["Si", 0.559, 0.5739, 0.3245], ["O", 0.6599, 0.9855, 0.6196], ["O", 0.7553, 0.3737, 0.2209], ["La", 0.9671, 0.9157, 0.5062], ["O", 0.646, 0.7915, 0.7672], ["O", 0.3735, 0.6162, 0.7765], ["O", 0.3707, 0.4355, 0.7101], ["Si", 0.3027, 0.6446, 0.5655], ["Si", 0.1514, 0.7874, 0.5533], ["O", 0.1075, 0.0409, 0.3688], ["Si", 0.644, 0.0463, 0.6701], ["O", 0.9373, 0.2021, 0.4774], ["O", 0.875, 0.2373, 0.2538], ["La", 0.4285, 0.6707, 0.6889], ["O", 0.8834, 0.4443, 0.8904], ["O", 0.7615, 0.6385, 0.7286], ["O", 0.1557, 0.5113, 0.5409], ["O", 0.2137, 0.0112, 0.8468], ["O", 0.2991, 0.6272, 0.6224], ["Si", 0.0024, 0.4892, 0.5636], ["O", 0.4412, 0.6517, 0.5405], ["O", 0.8178, 0.6589, 0.5207], ["Si", 0.8646, 0.6269, 0.6863], ["Si", 0.9186, 0.4411, 0.7391], ["O", 0.9769, 0.5976, 0.7159], ["O", 0.6756, 0.6259, 0.3716], ["La", 0.8661, 0.5588, 0.3514], ["O", 0.2398, 0.2495, 0.3091], ["O", 0.9964, 0.3697, 0.7117], ["O", 0.9207, 0.7595, 0.6513], ["O", 0.8968, 0.5967, 0.4316], ["O", 0.0439, 0.1439, 0.223], ["O", 0.1265, 0.9728, 0.2774], ["O", 0.0086, 0.049, 0.8206], ["O", 0.5553, 0.5858, 0.8314], ["O", 0.9331, 0.9727, 0.5803], ["O", 0.326, 0.0062, 0.3313], ["O", 0.7578, 0.9634, 0.2436], ["La", 0.0687, 0.4331, 0.4496], ["O", 0.4174, 0.8865, 0.3852], ["Si", 0.9131, 0.6152, 0.4895], ["O", 0.263, 0.2704, 0.832], ["Si", 0.7303, 0.2453, 0.2571], ["O", 0.4388, 0.1434, 0.787], ["Si", 0.7497, 0.7822, 0.7265], ["La", 0.2218, 0.6579, 0.8233], ["O", 0.7658, 0.4836, 0.6535], ["O", 0.2845, 0.6289, 0.4261], ["O", 0.741, 0.2151, 0.8285], ["O", 0.9627, 0.0827, 0.3072], ["Si", 0.0335, 0.042, 0.7634], ["Si", 0.6645, 0.3327, 0.6811], ["H", 0.684, 0.4, 0.2194], ["H", 0.5417, 0.3645, 0.3071], ["H", 0.3534, 0.939, 0.2397], ["H", 0.0468, 0.1541, 0.1882], ["H", 0.9848, 0.4827, 0.8967], ["H", 0.089, 0.0422, 0.93], ["H", 0.1945, 0.5432, 0.9245], ["H", 0.7117, 0.5153, 0.8443]]}, "definitions": "The barrier for holes is the channel's valence edge less the insulator's, and that for electrons is the insulator's conduction edge less the channel's. By our own rule, the glass's valence edge passes over one filled level for every 20 anions, which in oxides usually puts it 0.2 to 0.7 eV under the highest, and with nitrogen can put it further. Its conduction edge passes over up to as many empty levels that are spread over fewer than ten atoms.", "run_times": ["r²SCAN and HSE06 on the channel in our DFT code, 2 runs (3 to 12 atoms): 22 to 28 s each on 16 vCPUs (AMD EPYC, Intel Xeon).", "melt, quench and vibrations of the glass with PET-MAD, 6 runs (114 atoms): 1,766 to 1,977 s each on 4 vCPUs (AMD EPYC).", "r²SCAN relaxation of the glass in our DFT code, 6 runs (114 atoms): 134 to 541 s each on 16 vCPUs (AMD EPYC, Intel Xeon).", "levels of the glass in our DFT code, once with HSE06 and twice with dielectric-dependent PBE0, 6 runs (114 atoms): 305 to 503 s each on 16 vCPUs (AMD EPYC, Intel Xeon).", "melt and quench of the film with PET-MAD, 16 runs (126 atoms): 1,915 to 2,377 s each on 4 vCPUs (AMD EPYC).", "relaxation of the sheet on the film with PET-MAD and D3, 16 runs (162 atoms): 507 to 675 s each on 4 vCPUs (AMD EPYC).", "r²SCAN+rVV10 relaxation of the stack in our DFT code, 16 runs (162 atoms): 67 to 186 s each on 16 vCPUs (AMD EPYC, Intel Xeon)."]}